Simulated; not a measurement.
{"formula": "RbInH2", "space_group": "Cmcm", "property": "band gap", "method": {"name": "HSE06, without phonons or spin–orbit coupling, but for the values that name the coupling", "program": "dft", "known_error": "In our tests on 150 semiconductors to which it gave 1 to 4 eV, HSE06 missed the measured gap by 0.3 eV on average, and was up to about 1 eV too narrow in ionic ones."}, "notes": ["Coordinates of k are in the reciprocal axes of the conventional cell."], "values": {"band_gap_eV": 1.49, "gap_type": "indirect", "valence_top_at": "Γ", "conduction_bottom_at": "zone-boundary point k = (0, 1, 0)", "least_direct_gap_eV": 1.52, "least_direct_gap_at": "zone-boundary point k = (0, 1, 0)", "band_gap_with_spin_orbit_eV": 1.49}, "structure": {"cell": {"a": 5.803, "b": 12.96, "c": 5.065}, "sites": [["Rb", "4c", 0, 0.1507, 0.25], ["In", "4c", 0, 0.4488, 0.25], ["H", "8g", 0.2364, 0.3555, 0.25]], "relaxed_in": "r²SCAN", "starting_structure": "a calculated one from the Open Quantum Materials Database"}, "ground_state": {"method": "r²SCAN", "program": "dft", "energy_above_hull_meV_per_atom": 0, "band_gap_eV": 1.2, "magnetic_order": "none"}, "notes_on_the_results": {"notes": ["Spin–orbit coupling doesn't change the gap in r²SCAN on this structure, and so is taken not to change HSE06's."]}, "run_times": {"this_property": ["HSE06 single point with band energies (8 atoms, 90 k-points, bands at 3 k-points): 11 s on 16 vCPUs (AMD EPYC).", "r²SCAN+SOC single point with band energies (8 atoms, 48 k-points, with a search for the band edges over many further k-points): 8 s on 16 vCPUs (AMD EPYC).", "Together these used 5.1 vCPU-minutes.", "Of these, the runs added for a study of the band edges with spin–orbit coupling (methods run: r²SCAN+SOC) used 2.1 vCPU-minutes.", "A calculation may also rest on runs that weren't added for it."]}}